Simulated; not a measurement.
{"material": "amorphous Ba₂Ga₂O₅ on GaN", "family": "amorphous insulators on GaN and silicon carbide", "design": {"channel": "GaN", "host": "Ga", "guest": "Ba", "share": 0.5, "nitrogen": 0}, "what": "one cell of amorphous Ba₂Ga₂O₅", "formula": "Ba24Ga24O60", "method": "Quenched from the melt with the learned potential PET-MAD, which also gave the vibrations, and relaxed with its cell in r²SCAN (our DFT code). The gap with vibrations is from one snapshot, so its difference from the gap at rest is noisy. A gap is at Γ. It passes over one filled level for every 20 anions, and up to as many empty ones that are spread over fewer than ten atoms. The optical permittivity is from r²SCAN in VASP.", "check_against_measurements": {"summary": "Barriers for holes were compared with 18 photoemission values from three groups, mostly of simple oxides on GaN. A change of insulator within one group's values was 0.63 eV off, against 1.03 eV for predicting no change, but among the metal oxides alone it was hardly better than predicting no change. Barriers for electrons failed the same check (1.6 eV off, no better than no change), and oxynitrides, the interface's own dipole and the other properties are unchecked.", "properties": {"barrier for holes": {"bar": "missed, with an error in a change of 0.63 eV, where 0.5 was allowed and predicting no change gives 1.03", "least_change_taken_as_resolved": "0.65 eV"}}, "failed": {"barrier for electrons": "an error in a change of 1.63 eV, against a bar of 0.50 and 1.60 for predicting no change"}}, "known_limit": "Against 12 measured cases on GaN and SiC, ten of this method's conduction edges were within about 0.8 eV, as often high as low. MgO's was about 3 eV too low, and that of an oxide of Al and Ti 1.5 eV too high. So a change in the barrier for electrons between insulators was no better than predicting none.", "caveats": ["By our own rule, a cell is partly crystallised if its cations' strongest Bragg peak is over half a perfect crystal's. Glassy ones have 0.15 to 0.4 of it, and some lie between.", "The hybrid's gaps of these glasses can miss those of real films by about 2 eV either way. Silica's is 9.9 eV against a measured 8.9 (Afanas'ev and Stesmans, 2000), and MgO's barriers on GaN are 2.3 eV for holes and 0.1 for electrons, against a measured 1.2 and 2.8 (Supardan and colleagues, 2019)."], "quench_ps": 14.1, "partly_crystallised": false, "density_g_cm3": 4.94, "optical_permittivity_zz": 3.21, "gap_ev": {"r2scan": 3.096, "hse06": 4.03, "dielectric_dependent_pbe0": 5.284, "dielectric_dependent_pbe0_with_vibrations": 5.38}, "cations": {"Ba": {"anions_around": 5.708, "median_bond_angstrom": 2.736}, "Ga": {"anions_around": 4.0, "median_bond_angstrom": 1.855}}, "largest_force_left_ev_angstrom": 0.021, "structure_from_learned_potential": {"lattice_angstrom": [[12.664, 0.0, 0.0], [0.0, 12.664, 0.0], [0.0, 0.0, 12.664]], "sites_fractional": [["O", 0.7565, 0.941, 0.5299], ["Ba", 0.1807, 0.2816, 0.3665], ["O", 0.8128, 0.1882, 0.2252], ["O", 0.9453, 0.2803, 0.6961], ["Ba", 0.1434, 0.5742, 0.8407], ["Ba", 0.7033, 0.4988, 0.4657], ["O", 0.5347, 0.6615, 0.5987], ["Ga", 0.3676, 0.5712, 0.2679], ["Ba", 0.4539, 0.393, 0.9376], ["O", 0.5253, 0.8586, 0.9793], ["O", 0.1647, 0.1123, 0.4961], ["Ga", 0.7905, 0.5268, 0.2134], ["Ba", 0.1113, 0.632, 0.2961], ["Ga", 0.1005, 0.8751, 0.8953], ["O", 0.079, 0.9756, 0.9937], ["O", 0.8716, 0.4155, 0.1686], ["Ba", 0.3492, 0.0451, 0.4594], ["Ba", 0.5955, 0.9999, 0.6296], ["O", 0.0905, 0.5738, 0.0857], ["O", 0.0226, 0.3855, 0.5153], ["O", 0.0757, 0.3877, 0.8733], ["O", 0.5311, 0.6538, 0.8776], ["O", 0.1607, 0.9183, 0.7704], ["O", 0.7319, 0.7738, 0.8389], ["O", 0.4221, 0.0579, 0.0741], ["Ba", 0.1974, 0.7865, 0.5824], ["Ga", 0.866, 0.6814, 0.4062], ["Ga", 0.2759, 0.8483, 0.2806], ["O", 0.6101, 0.4415, 0.0298], ["O", 0.5375, 0.4317, 0.5466], ["O", 0.7251, 0.7224, 0.4346], ["O", 0.451, 0.5548, 0.1468], ["O", 0.3417, 0.6975, 0.7205], ["Ba", 0.8944, 0.0687, 0.9172], ["Ga", 0.7625, 0.8678, 0.4084], ["Ga", 0.8934, 0.3166, 0.5333], ["Ga", 0.0892, 0.9368, 0.1327], ["O", 0.752, 0.1136, 0.7367], ["O", 0.5357, 0.1584, 0.4858], ["O", 0.9971, 0.0177, 0.2117], ["Ga", 0.8478, 0.8171, 0.9192], ["O", 0.9878, 0.0748, 0.723], ["Ba", 0.4754, 0.273, 0.6465], ["Ga", 0.8793, 0.3141, 0.2755], ["O", 0.0133, 0.2567, 0.2564], ["O", 0.3281, 0.5548, 0.9191], ["O", 0.4002, 0.9283, 0.2877], ["O", 0.0456, 0.7979, 0.1563], ["Ga", 0.3517, 0.0431, 0.1964], ["Ba", 0.52, 0.7652, 0.3913], ["O", 0.7673, 0.3488, 0.6033], ["Ga", 0.0266, 0.9392, 0.7104], ["Ba", 0.0218, 0.9893, 0.4272], ["Ba", 0.7248, 0.1307, 0.4069], ["O", 0.0058, 0.8607, 0.5963], ["O", 0.3063, 0.7092, 0.2379], ["Ba", 0.3678, 0.7159, 0.0405], ["Ga", 0.5857, 0.7904, 0.868], ["O", 0.5243, 0.854, 0.7522], ["Ba", 0.7563, 0.2992, 0.0342], ["O", 0.2631, 0.4782, 0.3045], ["O", 0.3187, 0.3127, 0.5206], ["Ga", 0.4553, 0.7693, 0.6552], ["Ga", 0.9627, 0.395, 0.7857], ["O", 0.1869, 0.846, 0.3912], ["O", 0.8234, 0.3423, 0.4018], ["O", 0.4428, 0.4821, 0.7405], ["Ga", 0.0453, 0.7014, 0.0462], ["Ba", 0.064, 0.378, 0.0713], ["O", 0.3361, 0.157, 0.2846], ["O", 0.6839, 0.5235, 0.7181], ["Ba", 0.1369, 0.2262, 0.643], ["O", 0.8872, 0.6066, 0.2856], ["O", 0.1481, 0.7519, 0.9498], ["O", 0.8301, 0.4002, 0.849], ["Ba", 0.4666, 0.315, 0.3704], ["Ba", 0.8333, 0.7994, 0.1764], ["Ga", 0.4092, 0.6059, 0.812], ["Ba", 0.3945, 0.9921, 0.8918], ["Ba", 0.7345, 0.5759, 0.919], ["Ba", 0.8281, 0.7627, 0.6441], ["O", 0.4183, 0.861, 0.5503], ["O", 0.9005, 0.605, 0.5219], ["O", 0.9501, 0.2059, 0.0433], ["Ga", 0.9498, 0.1477, 0.1738], ["Ba", 0.3303, 0.5154, 0.5263], ["O", 0.7095, 0.6185, 0.1298], ["O", 0.4558, 0.5815, 0.3791], ["Ga", 0.7328, 0.3858, 0.7375], ["O", 0.9902, 0.5185, 0.7096], ["O", 0.685, 0.1304, 0.9613], ["O", 0.6261, 0.3096, 0.8058], ["O", 0.9104, 0.7013, 0.9834], ["Ba", 0.6202, 0.9927, 0.0987], ["Ga", 0.6438, 0.1642, 0.8287], ["O", 0.5149, 0.1118, 0.7852], ["O", 0.6981, 0.9251, 0.2945], ["O", 0.2305, 0.9434, 0.1727], ["Ga", 0.5542, 0.5286, 0.6554], ["O", 0.1386, 0.5972, 0.5304], ["O", 0.8906, 0.1656, 0.5265], ["Ga", 0.019, 0.5252, 0.5663], ["Ga", 0.5921, 0.5234, 0.148], ["Ga", 0.8744, 0.1514, 0.6703], ["O", 0.958, 0.8639, 0.8284], ["O", 0.9023, 0.8192, 0.3782], ["O", 0.6631, 0.4627, 0.263], ["O", 0.8038, 0.9137, 0.0135]]}, "structure_after_r2scan": {"lattice_angstrom": [[12.086, -0.301, 0.131], [-0.301, 12.613, 0.325], [0.131, 0.325, 13.092]], "sites_fractional": [["O", 0.7303, 0.9238, 0.5192], ["Ba", 0.1724, 0.2888, 0.3699], ["O", 0.8, 0.1797, 0.2137], ["O", 0.9483, 0.2612, 0.7322], ["Ba", 0.1397, 0.5862, 0.8399], ["Ba", 0.6852, 0.4987, 0.4487], ["O", 0.5507, 0.685, 0.625], ["Ga", 0.3794, 0.5823, 0.2828], ["Ba", 0.4507, 0.3579, 0.927], ["O", 0.5165, 0.8629, 0.9897], ["O", 0.1568, 0.1135, 0.4889], ["Ga", 0.7914, 0.5183, 0.2128], ["Ba", 0.1127, 0.6274, 0.2922], ["Ga", 0.1101, 0.8834, 0.8861], ["O", 0.11, 0.9846, 0.9818], ["O", 0.8777, 0.4139, 0.168], ["Ba", 0.3442, 0.0436, 0.4566], ["Ba", 0.5895, 0.9991, 0.6413], ["O", 0.1043, 0.5828, 0.0897], ["O", 0.0163, 0.3784, 0.5066], ["O", 0.0797, 0.3941, 0.8876], ["O", 0.5207, 0.6577, 0.8934], ["O", 0.1652, 0.9209, 0.7565], ["O", 0.7245, 0.782, 0.8464], ["O", 0.4335, 0.0909, 0.0745], ["Ba", 0.1876, 0.7785, 0.5737], ["Ga", 0.8702, 0.6727, 0.4102], ["Ga", 0.2861, 0.8608, 0.2781], ["O", 0.5968, 0.4313, 0.0304], ["O", 0.5321, 0.4533, 0.5643], ["O", 0.7226, 0.7106, 0.4351], ["O", 0.4503, 0.5589, 0.1607], ["O", 0.3305, 0.6769, 0.7298], ["Ba", 0.9133, 0.0801, 0.9092], ["Ga", 0.7667, 0.8564, 0.4057], ["Ga", 0.8753, 0.3154, 0.514], ["Ga", 0.0971, 0.9431, 0.1198], ["O", 0.7396, 0.1083, 0.7355], ["O", 0.5365, 0.1574, 0.4792], ["O", 0.9959, 0.0125, 0.1971], ["Ga", 0.8461, 0.8215, 0.9231], ["O", 0.9842, 0.0646, 0.7071], ["Ba", 0.4937, 0.2711, 0.6341], ["Ga", 0.8693, 0.3034, 0.2672], ["O", 0.0077, 0.2447, 0.2581], ["O", 0.3164, 0.53, 0.9288], ["O", 0.4156, 0.9494, 0.284], ["O", 0.0527, 0.801, 0.147], ["Ga", 0.3607, 0.0627, 0.1948], ["Ba", 0.5169, 0.7855, 0.406], ["O", 0.768, 0.3587, 0.6028], ["Ga", 0.0209, 0.9291, 0.703], ["Ba", 0.0231, 0.987, 0.4159], ["Ba", 0.7163, 0.1102, 0.3988], ["O", 0.9921, 0.8483, 0.5984], ["O", 0.3172, 0.721, 0.2501], ["Ba", 0.3538, 0.6953, 0.0454], ["Ga", 0.5737, 0.7986, 0.8804], ["O", 0.502, 0.8595, 0.7698], ["Ba", 0.767, 0.3063, 0.0219], ["O", 0.2685, 0.4813, 0.3149], ["O", 0.3215, 0.309, 0.5202], ["Ga", 0.4431, 0.7711, 0.6731], ["Ga", 0.9768, 0.3882, 0.7897], ["O", 0.2006, 0.8673, 0.3926], ["O", 0.8054, 0.3297, 0.3889], ["O", 0.4544, 0.4798, 0.7582], ["Ga", 0.0507, 0.7059, 0.0434], ["Ba", 0.0883, 0.3827, 0.0739], ["O", 0.3371, 0.1712, 0.28], ["O", 0.7005, 0.5405, 0.7163], ["Ba", 0.1364, 0.2189, 0.6351], ["O", 0.8812, 0.5992, 0.2932], ["O", 0.159, 0.7615, 0.9458], ["O", 0.839, 0.42, 0.8417], ["Ba", 0.4655, 0.3124, 0.3546], ["Ba", 0.8339, 0.7959, 0.1764], ["Ga", 0.4048, 0.5923, 0.827], ["Ba", 0.3816, 0.9966, 0.9119], ["Ba", 0.7274, 0.5786, 0.9205], ["Ba", 0.7882, 0.739, 0.6425], ["O", 0.4073, 0.8596, 0.5648], ["O", 0.8919, 0.5907, 0.5245], ["O", 0.9597, 0.2099, 0.0428], ["Ga", 0.9462, 0.144, 0.1681], ["Ba", 0.3272, 0.5083, 0.5292], ["O", 0.7151, 0.6076, 0.1248], ["O", 0.4693, 0.5928, 0.3903], ["Ga", 0.7439, 0.4004, 0.7332], ["O", 0.0297, 0.497, 0.6952], ["O", 0.6956, 0.1361, 0.9545], ["O", 0.6325, 0.3147, 0.8023], ["O", 0.911, 0.7024, 0.9835], ["Ba", 0.627, 0.9979, 0.0996], ["Ga", 0.6421, 0.1673, 0.829], ["O", 0.5006, 0.1221, 0.7941], ["O", 0.7021, 0.913, 0.2932], ["O", 0.2394, 0.9556, 0.1714], ["Ga", 0.5598, 0.5433, 0.6667], ["O", 0.1351, 0.5989, 0.4991], ["O", 0.8758, 0.1683, 0.5322], ["Ga", 0.0192, 0.5167, 0.556], ["Ga", 0.5875, 0.5118, 0.1423], ["Ga", 0.8705, 0.1514, 0.6719], ["O", 0.9621, 0.8717, 0.8345], ["O", 0.9113, 0.8117, 0.3744], ["O", 0.6534, 0.4457, 0.2565], ["O", 0.8119, 0.9169, 0.015]]}, "run_times": ["r²SCAN and HSE06 on the channel's crystal in our DFT code (4 atoms): 11 s on 16 vCPUs (Intel Xeon).", "melt, quench and vibrations of the glass with PET-MAD, 6 runs (108 atoms): 1,733 to 1,853 s each on 4 vCPUs (AMD EPYC).", "r²SCAN relaxation of the glass in our DFT code, 6 runs (108 atoms): 305 to 753 s each on 16 vCPUs (AMD EPYC, Intel Xeon).", "levels of the glass in our DFT code, once with HSE06 and twice with dielectric-dependent PBE0, 6 runs (108 atoms): 420 to 962 s each on 16 vCPUs (AMD EPYC, Intel Xeon).", "melt and quench of the insulator on the channel with PET-MAD, 10 runs (285 atoms): 1,143 to 1,319 s each on 16 vCPUs (AMD EPYC).", "r²SCAN relaxation of the stack in our DFT code, 10 runs (375 atoms): 440 to 1,675 s each on 16 vCPUs (Intel Xeon)."]}